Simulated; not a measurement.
{"series": "Core levels after adsorption of OHx on amorphous SiO₂ with 4.1 OH per nm²", "what_changes": "the number of H", "about": "These values are gathered from the members' own records, and the series may have further members that aren't given here. A pair of members is compared in the methods that have both. The methods disagree on it if two put it in opposite orders, each by more than any stated margin, and it's otherwise too close to tell if one is within that margin. Signs are counted likewise. A percentage is null where the mean size is within the margin. Agreement between methods doesn't show that they're right.", "quantities": [{"quantity": "O 1s binding energy from the clean face's vacuum level, in eV", "methods_and_checks": ["Plane-wave PAW DFT in VASP 6.6.1, as the difference of total energies with and without a core hole, corrected on a surface for the hole's periodic images. Each functional takes the same structure, which r²SCAN+rVV10 in our DFT code relaxed, mostly from a learned potential's proposal. Each element's binding energies are tied to one measured line, so the functionals' agreement on their size shows little, and it's their changes between members that test them. The runs have a frozen core, and on our test molecules r²SCAN's 2p shifts of Al, Si, P and S were on average 6 to 7% larger than all-electron PySCF's, by up to 0.6 eV, and some metals' were off by as large a share or more. A small shift whose initial- and final-state parts nearly cancel can be off by a larger one. A member with unlike atoms of an element gives the sort that its note names. Unless the quantity names an element, that atom can be of another element from one member to the next, as the one that binds comes first. Outside metals each face has its own zero, its vacuum level, so a change of binding energy between faces includes that of their potentials, and spectra wouldn't show it as it stands. Members can differ in their site and coverage, and their own records have the known errors."], "members": [{"member": "O", "note": "1s of O, bonded to O and Si of the surface; its own record has a doubt; its sort is unchecked against measurements. Its energy was slow to settle, probably as electrons drifted into a level that the hole pulls down, so every functional's value may include some or all of that transfer.", "HSE06": 539.54, "PBEsol": 539.3}, {"member": "OH", "note": "1s of O in OH, bonded to H, and to Si of the surface; its sort is unchecked against measurements", "r²SCAN": 537.8, "HSE06": 537.81, "PBEsol": 537.75}, {"member": "H2O", "note": "1s of O in H2O (which has no bond to the surface), bonded to 2 H; its sort is unchecked against measurements", "r²SCAN": 539.18, "HSE06": 539.17, "PBEsol": 539.09}]}, {"quantity": "shift from the substrate's own line, of a surface atom that the species has changed, in eV", "methods_and_checks": ["Plane-wave PAW DFT in VASP 6.6.1, as the difference of total energies with and without a core hole, corrected on a surface for the hole's periodic images. Each functional takes the same structure, which r²SCAN+rVV10 in our DFT code relaxed, mostly from a learned potential's proposal. Each element's binding energies are tied to one measured line, so the functionals' agreement on their size shows little, and it's their changes between members that test them. The runs have a frozen core, and on our test molecules r²SCAN's 2p shifts of Al, Si, P and S were on average 6 to 7% larger than all-electron PySCF's, by up to 0.6 eV, and some metals' were off by as large a share or more. A small shift whose initial- and final-state parts nearly cancel can be off by a larger one. A member with unlike atoms of an element gives the sort that its note names. Unless the quantity names an element, that atom can be of another element from one member to the next, as the one that binds comes first. Outside metals each face has its own zero, its vacuum level, so a change of binding energy between faces includes that of their potentials, and spectra wouldn't show it as it stands. Members can differ in their site and coverage, and their own records have the known errors."], "members": [{"member": "O", "note": "2p3/2 of surface Si bonded to 3 O, and to O of the species; its sort is unchecked against measurements", "r²SCAN": 0.11, "HSE06": 0.14, "PBEsol": 0.12}, {"member": "OH", "note": "2p3/2 of surface Si bonded to 3 O, and to O of the species; its sort is unchecked against measurements", "r²SCAN": -0.58, "HSE06": -0.57, "PBEsol": -0.57}], "agreement": {"margin": 0.1, "all methods": {"on_each_member's_sign": {"agree": 2, "disagree": 0}, "on_each_pair's_order": {"agree": 1, "disagree": 0}}, "HSE06 against r²SCAN": {"on_each_member's_sign": {"agree": 2, "disagree": 0}, "on_each_pair's_order": {"agree": 1, "disagree": 0}, "mean_difference": 0.02, "mean_absolute_difference_as_percent_of_the_mean_size": 5.8, "mean_absolute_difference_in_changes_between_members_as_percent_of_their_mean_size": 2.9}, "PBEsol against r²SCAN": {"on_each_member's_sign": {"agree": 2, "disagree": 0}, "on_each_pair's_order": {"agree": 1, "disagree": 0}, "mean_difference": 0.01, "mean_absolute_difference_as_percent_of_the_mean_size": 2.9, "mean_absolute_difference_in_changes_between_members_as_percent_of_their_mean_size": 0.0}}}]}